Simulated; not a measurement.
{"series": "Wet etching by H₃PO₄, with 6 further water molecules: Si–OSiH₃, with F or OSiH₃ on the centre", "what_changes": "the number of OSiH₃ groups on the centre", "about": "These values are gathered from the members' own records, and the series may have further members that aren't given here. A pair of members is compared in the methods that have both. The methods disagree on it if two put it in opposite orders, each by more than any stated margin, and it's otherwise too close to tell if one is within that margin. Signs are counted likewise. A percentage is null where the mean size is within the margin. Agreement between methods doesn't show that they're right.", "quantities": [{"quantity": "the free-energy barrier at 25 °C, in kJ/mol, as the largest rise from the separate reactants, their complex or an intermediate", "methods_and_checks": ["Each cluster is a free molecule, whose name gives the bond that breaks after a dash, or as atoms 1 and 2 of its SMILES, and one step's rate isn't a film's etch rate. The functionals' values are def2-TZVPD single points by PySCF 2.15.1, in SMD water unless another continuum is named, on B3LYP-D4's structures, which a learned potential proposed, and with B3LYP-D4's vibrations. Any CCSD(T) is Psi4 1.11's DLPNO, with MP2's correction to the basis limit and ωB97M-V's solvation. The separate reactants are the cluster alone, and the etchant with its waters, each at 1 mol/L but for water, which is pure. Every method's barrier is along the path whose top is the lowest found by ωB97M-V, though it may start from a minimum beside that path, and every method's highest free energy is on that same path, which needn't be the lowest by the other methods. These calculations missed their check against measurements. ωB97M-V's barriers are 13 kJ/mol (17%) off on average for molecules in water, and order 49 of 53 clearly different pairs rightly, but its differences are about as far off as the measured ones are large. Against films' etch rates it's 27 kJ/mol (30%) off for Si, Ge and their compounds, and 44 (54%) too low for metals' oxides. It orders only 24 of 35 clear pairs of films rightly, and wrongly makes nitride faster than silica in dilute HF, and Ge slower than Si in H₂O₂."], "members": [{"member": "SiF₃–OSiH₃", "note": "Associative.", "ωB97M-V": 42.6, "PBE0-D3(BJ)": 48.0, "r²SCAN-D4": 39.2, "LC-ωPBE-D3(BJ)": 46.9, "ωB97M-V in C-PCM": 58.5}, {"member": "Si(OSiH₃)F₂–OSiH₃", "note": "Associative.", "ωB97M-V": 66.9, "PBE0-D3(BJ)": 69.1, "r²SCAN-D4": 62.4, "LC-ωPBE-D3(BJ)": 67.5, "ωB97M-V in C-PCM": 95.6}], "agreement": {"margin": 4.0, "all methods": {"on_each_member's_sign": {"agree": 2, "disagree": 0}, "on_each_pair's_order": {"agree": 1, "disagree": 0}}, "PBE0-D3(BJ) against ωB97M-V": {"on_each_member's_sign": {"agree": 2, "disagree": 0}, "on_each_pair's_order": {"agree": 1, "disagree": 0}, "mean_difference": 3.8, "mean_absolute_difference_as_percent_of_the_mean_size": 6.9, "mean_absolute_difference_in_changes_between_members_as_percent_of_their_mean_size": 13.2}, "r²SCAN-D4 against ωB97M-V": {"on_each_member's_sign": {"agree": 2, "disagree": 0}, "on_each_pair's_order": {"agree": 1, "disagree": 0}, "mean_difference": -3.95, "mean_absolute_difference_as_percent_of_the_mean_size": 7.2, "mean_absolute_difference_in_changes_between_members_as_percent_of_their_mean_size": 4.5}, "LC-ωPBE-D3(BJ) against ωB97M-V": {"on_each_member's_sign": {"agree": 2, "disagree": 0}, "on_each_pair's_order": {"agree": 1, "disagree": 0}, "mean_difference": 2.45, "mean_absolute_difference_as_percent_of_the_mean_size": 4.5, "mean_absolute_difference_in_changes_between_members_as_percent_of_their_mean_size": 15.2}, "ωB97M-V in C-PCM against ωB97M-V": {"on_each_member's_sign": {"agree": 2, "disagree": 0}, "on_each_pair's_order": {"agree": 1, "disagree": 0}, "mean_difference": 22.3, "mean_absolute_difference_as_percent_of_the_mean_size": 40.7, "mean_absolute_difference_in_changes_between_members_as_percent_of_their_mean_size": 52.7}}}, {"quantity": "the path's highest free energy above the separate reactants at 25 °C, in kJ/mol", "methods_and_checks": ["Each cluster is a free molecule, whose name gives the bond that breaks after a dash, or as atoms 1 and 2 of its SMILES, and one step's rate isn't a film's etch rate. The functionals' values are def2-TZVPD single points by PySCF 2.15.1, in SMD water unless another continuum is named, on B3LYP-D4's structures, which a learned potential proposed, and with B3LYP-D4's vibrations. Any CCSD(T) is Psi4 1.11's DLPNO, with MP2's correction to the basis limit and ωB97M-V's solvation. The separate reactants are the cluster alone, and the etchant with its waters, each at 1 mol/L but for water, which is pure. Every method's barrier is along the path whose top is the lowest found by ωB97M-V, though it may start from a minimum beside that path, and every method's highest free energy is on that same path, which needn't be the lowest by the other methods. These calculations missed their check against measurements. ωB97M-V's barriers are 13 kJ/mol (17%) off on average for molecules in water, and order 49 of 53 clearly different pairs rightly, but its differences are about as far off as the measured ones are large. Against films' etch rates it's 27 kJ/mol (30%) off for Si, Ge and their compounds, and 44 (54%) too low for metals' oxides. It orders only 24 of 35 clear pairs of films rightly, and wrongly makes nitride faster than silica in dilute HF, and Ge slower than Si in H₂O₂."], "members": [{"member": "SiF₃–OSiH₃", "ωB97M-V": 42.2, "PBE0-D3(BJ)": 48.0, "r²SCAN-D4": 37.8, "LC-ωPBE-D3(BJ)": 46.9, "ωB97M-V in C-PCM": 58.5}, {"member": "Si(OSiH₃)F₂–OSiH₃", "ωB97M-V": 66.9, "PBE0-D3(BJ)": 69.1, "r²SCAN-D4": 62.4, "LC-ωPBE-D3(BJ)": 67.5, "ωB97M-V in C-PCM": 95.6}], "agreement": {"margin": 4.0, "all methods": {"on_each_member's_sign": {"agree": 2, "disagree": 0}, "on_each_pair's_order": {"agree": 1, "disagree": 0}}, "PBE0-D3(BJ) against ωB97M-V": {"on_each_member's_sign": {"agree": 2, "disagree": 0}, "on_each_pair's_order": {"agree": 1, "disagree": 0}, "mean_difference": 4.0, "mean_absolute_difference_as_percent_of_the_mean_size": 7.3, "mean_absolute_difference_in_changes_between_members_as_percent_of_their_mean_size": 14.6}, "r²SCAN-D4 against ωB97M-V": {"on_each_member's_sign": {"agree": 2, "disagree": 0}, "on_each_pair's_order": {"agree": 1, "disagree": 0}, "mean_difference": -4.45, "mean_absolute_difference_as_percent_of_the_mean_size": 8.2, "mean_absolute_difference_in_changes_between_members_as_percent_of_their_mean_size": 0.4}, "LC-ωPBE-D3(BJ) against ωB97M-V": {"on_each_member's_sign": {"agree": 2, "disagree": 0}, "on_each_pair's_order": {"agree": 1, "disagree": 0}, "mean_difference": 2.65, "mean_absolute_difference_as_percent_of_the_mean_size": 4.9, "mean_absolute_difference_in_changes_between_members_as_percent_of_their_mean_size": 16.6}, "ωB97M-V in C-PCM against ωB97M-V": {"on_each_member's_sign": {"agree": 2, "disagree": 0}, "on_each_pair's_order": {"agree": 1, "disagree": 0}, "mean_difference": 22.5, "mean_absolute_difference_as_percent_of_the_mean_size": 41.2, "mean_absolute_difference_in_changes_between_members_as_percent_of_their_mean_size": 50.2}}}, {"quantity": "the free energy of the whole reaction with the neutral reagent, between separate molecules with no explicit water at 25 °C, in kJ/mol", "methods_and_checks": ["Each cluster is a free molecule, whose name gives the bond that breaks after a dash, or as atoms 1 and 2 of its SMILES, and one step's rate isn't a film's etch rate. The functionals' values are def2-TZVPD single points by PySCF 2.15.1, in SMD water unless another continuum is named, on B3LYP-D4's structures, which a learned potential proposed, and with B3LYP-D4's vibrations. Any CCSD(T) is Psi4 1.11's DLPNO, with MP2's correction to the basis limit and ωB97M-V's solvation. The separate reactants are the cluster alone, and the etchant with its waters, each at 1 mol/L but for water, which is pure.", "Against eight measured equilibria, ωB97M-V's net reactions are 28 kJ/mol (109%) too favourable for the four in which HF replaces a borate's OH, and 6 (47%) off on average for the rest."], "members": [{"member": "SiF₃–OSiH₃", "ωB97M-V": 25.9, "PBE0-D3(BJ)": 25.7, "r²SCAN-D4": 24.9, "LC-ωPBE-D3(BJ)": 26.6, "CCSD(T)": 26.6, "ωB97M-V in C-PCM": 27.4}, {"member": "Si(OSiH₃)F₂–OSiH₃", "ωB97M-V": 22.4, "PBE0-D3(BJ)": 22.9, "r²SCAN-D4": 22.5, "LC-ωPBE-D3(BJ)": 22.6, "CCSD(T)": 23.3, "ωB97M-V in C-PCM": 24.5}], "agreement": {"margin": 4.0, "all methods": {"on_each_member's_sign": {"agree": 2, "disagree": 0}, "on_each_pair's_order": {"agree": 0, "disagree": 0, "too_close_to_tell": 1}}, "PBE0-D3(BJ) against ωB97M-V": {"on_each_member's_sign": {"agree": 2, "disagree": 0}, "on_each_pair's_order": {"agree": 0, "disagree": 0, "too_close_to_tell": 1}, "mean_difference": 0.15, "mean_absolute_difference_as_percent_of_the_mean_size": 1.4, "mean_absolute_difference_in_changes_between_members_as_percent_of_their_mean_size": null}, "r²SCAN-D4 against ωB97M-V": {"on_each_member's_sign": {"agree": 2, "disagree": 0}, "on_each_pair's_order": {"agree": 0, "disagree": 0, "too_close_to_tell": 1}, "mean_difference": -0.45, "mean_absolute_difference_as_percent_of_the_mean_size": 2.3, "mean_absolute_difference_in_changes_between_members_as_percent_of_their_mean_size": null}, "LC-ωPBE-D3(BJ) against ωB97M-V": {"on_each_member's_sign": {"agree": 2, "disagree": 0}, "on_each_pair's_order": {"agree": 0, "disagree": 0, "too_close_to_tell": 1}, "mean_difference": 0.45, "mean_absolute_difference_as_percent_of_the_mean_size": 1.9, "mean_absolute_difference_in_changes_between_members_as_percent_of_their_mean_size": null}, "CCSD(T) against ωB97M-V": {"on_each_member's_sign": {"agree": 2, "disagree": 0}, "on_each_pair's_order": {"agree": 0, "disagree": 0, "too_close_to_tell": 1}, "mean_difference": 0.8, "mean_absolute_difference_as_percent_of_the_mean_size": 3.3, "mean_absolute_difference_in_changes_between_members_as_percent_of_their_mean_size": null}, "ωB97M-V in C-PCM against ωB97M-V": {"on_each_member's_sign": {"agree": 2, "disagree": 0}, "on_each_pair's_order": {"agree": 0, "disagree": 0, "too_close_to_tell": 1}, "mean_difference": 1.8, "mean_absolute_difference_as_percent_of_the_mean_size": 7.5, "mean_absolute_difference_in_changes_between_members_as_percent_of_their_mean_size": null}}}]}